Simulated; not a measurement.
{"formula": "La2Sc2Si2O", "space_group": "I4/mmm", "property": "electric field gradients and quadrupole couplings", "method": {"name": "r²SCAN", "program": "dft", "known_error": "In our tests on 74 crystals, none a known magnet or with a U, 83 quadrupole couplings lay typically 10% from the measured ones, but small ones can be far off, and in four salts with nearly degenerate d orbitals Fe's Mössbauer splittings were mostly 1.6 to 3 times too large."}, "notes": ["The gradients are for atoms at rest. Vzz is the tensor's principal value of largest size. A coupling is the size of eQVzz/h, for the isotope's tabulated quadrupole moment Q (Stone, IAEA, INDC(NDS)-0833, 2021).", "The gradients are those of the magnetic state, whose order, uneven filling of the orbitals or slight distortion can give a site a gradient or an asymmetry that the structure's symmetry forbids. Where it makes a site's atoms differ, the largest is given. An NQR line leaves out the hyperfine field of that order, which would split it.", "The remaining notes are on the crystal's structure and ground state.", "r²SCAN can give a metal moments that are too large, or that the real one lacks, and can choose the wrong order."], "caution": "Some of these results are doubtful; see the notes after them.", "structure": {"cell": {"a": 4.316, "c": 16.251}, "sites": [["La", "4e", 0, 0, 0.1736], ["Sc", "4c", 0, 0.5, 0], ["Si", "4e", 0, 0, 0.3803], ["O", "2a", 0, 0, 0]], "relaxed_in": "r²SCAN", "starting_structure": "a calculated one from the Alexandria database"}, "values": {"sites": {"La": {"Vzz_1e21_V_per_m2": 4.81, "asymmetry": 0.0, "isotope": "139La", "quadrupole_coupling_size_MHz": 24.0, "highest_NQR_line_MHz": 5.14}, "Sc": {"Vzz_1e21_V_per_m2": -2.37, "asymmetry": 0.09, "Vzz_axis": "at right angles to c (towards a neighbouring O)", "isotope": "45Sc", "quadrupole_coupling_size_MHz": 12.6, "highest_NQR_line_MHz": 2.7}, "Si": {"Vzz_1e21_V_per_m2": 0.05, "asymmetry": 0.0}, "O": {"Vzz_1e21_V_per_m2": 1.43, "asymmetry": 0.0, "isotope": "17O", "quadrupole_coupling_size_MHz": 0.887, "highest_NQR_line_MHz": 0.266}}}, "ground_state": {"method": "r²SCAN", "program": "dft", "energy_above_hull_meV_per_atom": 0, "magnetic_order": "ferromagnetic"}, "notes_on_the_results": {"notes": ["Among the atoms of Sc, Vzz lies along 2 different directions.", "At La, Si and O, a coarser mesh of k-points may change the gradient by up to a quarter, or by 0.04 × 10²¹ V/m² where it is small."]}, "run_times": {"this_property": ["r²SCAN single point with electric field gradients, 2 runs (7 atoms, spin-polarised): 30 s (1,600 k-points) and 35 s (2,700 k-points) on 16 vCPUs (AMD EPYC)."]}}